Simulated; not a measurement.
{"formula": "Cu2MgSiS4", "space_group": "Pmn2_1", "property": "relaxed structure and ground state", "method": {"name": "AM05", "program": "VASP 6.6.1", "in_general": "The crystal is relaxed with density functional theory in VASP, a plane-wave PAW code, using AM05, a GGA functional, with spin. DFT starts from a learned potential's guess (PET-MAD or PET-OMat) where that lies near the starting structure, and from the starting structure too where the guess goes far. A few collinear magnetic orders are tried wherever a moment survives, and the relaxation keeps the starting symmetry unless such an order lowers it. All this is at 0 K, for perfectly ordered crystals, without zero-point energy, spin–orbit coupling, a Hubbard U or long-range dispersion forces. VASP gives the energies, forces and stresses, and our own optimiser moves the atoms and the cell, with the stress corrected for the finite cutoff."}, "values": {"volume_Å3_per_atom": 18.42, "density_g_per_cm3": 3.47, "band_gap_eV": 1.81, "least_direct_gap_eV": 1.81, "magnetic_order": "none"}, "structure": {"cell": {"a": 7.54, "b": 6.367, "c": 6.14}, "sites": [["Cu", "4b", 0.2482, 0.1772, 0], ["Mg", "2a", 0, 0.3446, 0.4906], ["Si", "2a", 0, 0.6785, 0.9926], ["S", "2a", 0, 0.3554, 0.8928], ["S", "2a", 0, 0.6994, 0.342], ["S", "4b", 0.2286, 0.8398, 0.8681]], "relaxed_in": "AM05", "starting_structure": "a measured one from the Crystallography Open Database", "before_relaxation": {"space_group": "Pmn2_1", "cell": {"a": 7.563, "b": 6.448, "c": 6.179}, "sites": [["Cu", "4b", 0.2474, 0.1775, 0], ["Mg", "2a", 0, 0.3456, 0.4927], ["Si", "2a", 0, 0.6773, 0.9934], ["S", "2a", 0, 0.3632, 0.8857], ["S", "2a", 0, 0.6917, 0.3361], ["S", "4b", 0.2286, 0.8357, 0.8725]]}}, "measured": ["Measured at an unlisted temperature: a = 7.563 Å, b = 6.448 Å and c = 6.179 Å (Liu et al., Journal of Solid State Chemistry, 2013; COD 1562593). The relaxed volume is 2.2% smaller. In the measured cell, the relaxed fractional coordinates put every atom within 0.07 Å of its measured place."], "notes_on_the_results": {"notes": ["Relaxed Cu₂MgSiS₄: space group Pmn2_1, 16 atoms in the primitive cell, 18.42 Å³ per atom, 3.47 g/cm³", "Neighbours: Cu has 4 S (2 at 2.27, 1 at 2.29 and 1 at 2.30 Å) [CuS₄ tetrahedron, angles 103 to 113°]. Mg has 4 S (1 at 2.44, 1 at 2.47 and 2 at 2.48 Å) [MgS₄ tetrahedron]. Si has 4 S at 2.15 Å [SiS₄ tetrahedron]. S1 has 1 Si at 2.15 Å, 2 Cu at 2.29 Å and 1 Mg at 2.47 Å. S2 has 1 Si at 2.15 Å, 2 Cu at 2.27 Å and 1 Mg at 2.44 Å. S3 has 1 Si at 2.15 Å, 2 Cu at 2.27 and 2.30 Å and 1 Mg at 2.48 Å. The shortest Cu–Mg distance is 3.59 Å, Cu–Si 3.69 Å, Mg–Si 3.72 Å and Cu–Cu 3.74 Å.", "Elemental S couldn't be calculated in AM05, so there is no formation energy.", "Magnetism: no moments survive from a start with parallel spins.", "Band gap (AM05): 1.81 eV, direct, at Γ."]}, "run_times": {"this_calculation": ["VASP, AM05 single point, 2 runs (16 atoms): 34 s (3×3×3 k-mesh, spin-polarised, light settings) and 83 s (72 k-points) on 32 vCPUs (AMD EPYC).", "The learned potential PET-OMat, finite-difference Hessian to precondition DFT's relaxation (16 atoms): 12 s on 4 vCPUs (AMD EPYC).", "VASP, AM05 relaxation (16 atoms, 3×3×3 k-mesh, 3 steps): 74 s on 32 vCPUs (AMD EPYC).", "VASP, AM05 single point with band energies (16 atoms, 36 k-points, bands at 76 k-points): 2.0 min on 32 vCPUs (AMD EPYC).", "Together these used 2.8 vCPU-hours."]}}